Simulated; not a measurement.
{"material": "amorphous SiO₂/largely crystalline HfO₂ with an oxide layer of 75% Gd and 25% Be", "family": "dipole layers between amorphous silica and largely crystalline hafnia", "design": {"dopant": "Be", "codopant": "Gd", "share": 75}, "added_cations_1e14_per_cm2": {"Be": 1.81, "Gd": 5.44}, "method": "Learned potentials made this structure. NEP89 quenched the two films, and PET-MAD relaxed them, and then, with every mass set to 25 u, melted the middle of the stack at 5000 K, held it at 3200 K for 4.5 ps, cooled it to 1400 K in 9 ps and then to 100 K, and relaxed it. r²SCAN in VASP at 420 eV (PAW, Γ point, dipole correction) then relaxed it for up to 12 steps, towards 0.12 eV/Å. Atoms tagged 0 stayed where the potentials put them, and those tagged 2 moved as one body. A threshold shift is the vacuum step of a blank, which is the same stack with a layer of HfO₂, less this stack's. The learned potential is poor for open 4f shells, so it melted Y in place of Gd, and only the DFT relaxation tells the two apart. There Gd is trivalent, with its 4f electrons held in the core, so their levels are left out of the gap. Our DFT code has no PAW file of Eu, Gd or Yb with 4f in the core, so VASP calculated these cells. The undoped ones are our DFT code's.", "check_against_measurements": "This method missed its check: for six elements, differences between mean shifts were 0.32 V off, where 0.25 was allowed and predicting no change gives 0.44. That supports a large change's direction, and not its size. The other quantities are unchecked. No measured shift was compared for Be. Measured with Gd alone, in other stacks: about −0.35 V from a cap of unknown dose, though +0.11 V without the gate's silicon overlayer (Caraveo-Frescas et al., Applied Physics Letters, 2012).", "limits": "There is no silicon channel, gate metal or fixed charge, and the layer was put at the interface by hand. The potentials have no explicit long-range electrostatics. PET-MAD's energies favour large dipoles more than r²SCAN's do, so it probably exaggerates differences between layers. The slab's free faces can set its gap. The melt's height is fixed by an assumed volume for each oxide, which the added thickness mostly repeats.", "note": "This is one small glass. Its step scatters from glass to glass by 0.6 to 1.2 V, depending on the layer, so only the mean of many is a prediction. A state's shares are of its weight inside VASP's PAW spheres, and another division would give other shares.", "zero_of_the_shifts": "The blank only adds HfO₂ to HfO₂, which should shift nothing, yet its vacuum step lies 0.26 ± 0.05 V from that of the stack with no layer, for an unknown cause. So the zero of these shifts is unsure by about that much, and those from the blank were mostly more negative than the measured ones.", "threshold_shift_of_all_cells_V": {"mean": -0.339, "standard_error": 0.062, "cells": 125, "mean_from_the_stack_with_no_layer": -0.072}, "r2SCAN": {"vacuum_step_hafnia_less_silica_eV": -0.375, "slab_gap_eV": 4.281, "highest_filled_state_shares": {"Si": 0.0, "O": 0.94, "Hf": 0.05, "Be": 0.0, "Gd": 0.01}, "lowest_empty_state_shares": {"Si": 0.19, "O": 0.46, "Hf": 0.12, "Be": 0.01, "Gd": 0.22}, "threshold_shift_V": -1.043, "largest_force_left_eV_per_angstrom": 0.232, "dopants": {"Be": {"effective_coordination_number": 2.94, "oxygen_bond_angstrom": 1.533, "share_of_its_oxygens_on_Si": 1.0, "share_of_its_oxygens_on_Hf": 0.0}, "Gd": {"effective_coordination_number": 5.17, "oxygen_bond_angstrom": 2.273, "share_of_its_oxygens_on_Si": 0.74, "share_of_its_oxygens_on_Hf": 0.52}}, "Si_O_Si_bridges": 34, "oxygens_on_one_Si": 27, "O_O_bonds": 0}, "structure_from_the_learned_potentials": {"cell_angstrom": [10.5, 10.5, 29.0], "elements": "Si O O Si Si Si Si O O Si Si O Si O O O O O O Si O O Si O O O O Si O Si O Si O O O O O O Si O O O Si O Si O Si Si O Si O Si Si O O Si O O O O O O O Si O Si O O O O O O O O O Hf Hf Hf O O O Hf O Hf O Hf O Hf Hf Hf O O O Hf O O Hf Hf O O Hf Hf O O O Hf O O Hf O O Hf O O O O O Hf Hf O O Hf O O Hf O O Hf Hf O O O O O O O O O O O Hf O O O Be Gd Be O Gd O Gd O O O O O O O Gd O Gd Gd O", "tags": "0001100000110101011101100110010111110111010011111000110111100100101010101212122222122221221121121121212111221112112121221122122221112112112111221111111111111111111", "positions_angstrom": [[0.76, 0.581, 5.948], [4.452, 4.374, 8.114], [8.65, 3.185, 6.837], [3.963, 3.429, 16.901], [10.011, 5.482, 10.126], [4.683, 7.5, 6.648], [5.706, 1.906, 6.041], [0.191, 9.733, 6.655], [2.17, 0.05, 5.296], [8.631, 1.666, 6.248], [7.229, 6.091, 10.671], [4.292, 3.651, 10.78], [9.533, 9.768, 7.798], [1.868, 6.573, 15.544], [4.379, 6.017, 6.035], [2.092, 2.562, 11.151], [1.183, 1.844, 6.874], [0.004, 2.144, 10.333], [8.75, 5.564, 11.131], [7.161, 5.213, 15.062], [5.341, 3.475, 5.776], [7.227, 8.862, 13.833], [4.661, 4.752, 9.679], [3.704, 10.429, 7.551], [3.813, 7.754, 8.004], [5.665, 10.197, 9.441], [10.3, 6.898, 9.445], [9.352, 4.511, 7.441], [2.787, 3.875, 6.137], [1.766, 6.859, 13.884], [4.206, 8.718, 5.657], [9.928, 1.91, 16.59], [10.318, 9.619, 9.228], [0.843, 4.752, 10.692], [7.521, 4.281, 13.808], [7.502, 0.935, 13.041], [7.197, 1.58, 5.498], [3.67, 6.005, 9.945], [1.149, 3.313, 9.989], [6.22, 4.97, 10.111], [8.646, 0.603, 7.491], [3.83, 1.361, 9.763], [1.56, 3.396, 7.085], [2.054, 3.38, 8.63], [3.488, 7.588, 9.596], [9.328, 6.617, 18.069], [0.376, 8.319, 10.029], [3.745, 2.196, 11.137], [1.986, 8.156, 9.882], [7.62, 7.162, 7.796], [9.89, 1.242, 5.255], [4.726, 0.668, 8.581], [6.493, 10.297, 13.562], [0.242, 6.3, 13.741], [8.622, 8.436, 7.793], [0.803, 1.524, 11.665], [7.325, 7.04, 9.373], [3.88, 1.637, 12.594], [0.779, 1.538, 15.826], [9.582, 4.357, 9.037], [0.354, 4.46, 6.806], [1.338, 0.061, 11.844], [4.675, 0.869, 5.321], [4.265, 4.461, 6.49], [0.342, 2.142, 13.054], [3.661, 10.243, 5.926], [4.442, 8.272, 10.706], [8.454, 5.859, 7.212], [10.414, 8.39, 11.594], [5.608, 1.663, 7.658], [8.41, 6.298, 15.186], [6.298, 7.531, 6.909], [4.411, 5.02, 17.043], [6.55, 1.538, 23.743], [7.686, 9.003, 19.5], [5.112, 1.537, 22.217], [4.516, 9.566, 16.431], [10.368, 5.032, 22.213], [6.224, 10.286, 21.93], [8.995, 5.031, 23.681], [3.698, 6.792, 21.738], [10.362, 1.536, 22.214], [9.898, 3.107, 17.677], [5.11, 8.538, 22.223], [3.696, 10.29, 21.734], [7.697, 10.285, 23.315], [8.956, 3.277, 21.73], [4.054, 6.932, 19.362], [7.7, 6.785, 23.315], [7.701, 3.282, 23.313], [3.934, 10.328, 18.389], [6.331, 6.673, 18.734], [3.739, 8.542, 23.695], [0.899, 6.948, 19.265], [3.258, 6.249, 13.556], [8.95, 6.787, 21.73], [5.973, 10.273, 19.369], [9.304, 10.4, 19.369], [1.298, 8.537, 23.742], [10.432, 5.114, 20.092], [2.447, 6.787, 23.319], [9.445, 3.471, 19.576], [6.233, 3.285, 21.922], [0.842, 10.263, 18.732], [10.041, 8.377, 20.106], [3.699, 2.909, 19.668], [0.984, 3.284, 21.922], [6.556, 5.033, 23.743], [2.534, 10.271, 19.78], [5.076, 1.502, 20.145], [4.089, 7.697, 17.378], [2.449, 3.285, 23.316], [5.284, 2.789, 17.752], [2.462, 5.794, 19.045], [0.976, 6.787, 21.929], [5.061, 8.605, 20.163], [0.974, 10.288, 21.928], [6.253, 4.74, 18.3], [2.445, 10.288, 23.319], [8.991, 8.537, 23.685], [3.763, 2.99, 15.401], [3.965, 6.484, 15.689], [3.74, 1.537, 23.691], [3.706, 3.283, 21.734], [10.255, 6.807, 16.101], [6.225, 6.788, 21.931], [1.304, 5.034, 23.742], [10.361, 8.538, 22.215], [5.116, 5.034, 22.218], [6.883, 6.878, 12.007], [2.41, 8.207, 19.853], [7.804, 4.592, 19.493], [8.947, 10.288, 21.728], [4.825, 4.844, 19.913], [10.023, 1.608, 20.15], [6.551, 8.536, 23.745], [2.308, 1.69, 20.192], [4.501, 8.263, 14.929], [1.298, 1.54, 23.744], [10.01, 8.504, 15.282], [8.18, 7.061, 19.6], [0.915, 7.801, 17.477], [3.744, 5.036, 23.687], [8.99, 1.532, 23.688], [1.1, 9.136, 12.345], [6.994, 1.436, 16.758], [5.278, 9.604, 10.785], [2.84, 10.379, 15.738], [0.852, 9.821, 16.568], [7.09, 4.415, 16.492], [5.051, 7.638, 12.921], [9.372, 0.481, 17.27], [2.764, 3.131, 17.908], [8.708, 2.187, 15.539], [1.864, 8.402, 13.392], [5.752, 5.996, 14.768], [6.236, 10.034, 17.398], [7.582, 1.104, 19.024], [8.671, 2.585, 13.445], [5.765, 0.306, 14.989], [2.589, 1.555, 14.4], [8.822, 7.54, 13.306], [5.473, 9.824, 12.334]]}, "structure_after_r2SCAN": {"cell_angstrom": [10.5, 10.5, 29.0], "elements": "Si O O Si Si Si Si O O Si Si O Si O O O O O O Si O O Si O O O O Si O Si O Si O O O O O O Si O O O Si O Si O Si Si O Si O Si Si O O Si O O O O O O O Si O Si O O O O O O O O O Hf Hf Hf O O O Hf O Hf O Hf O Hf Hf Hf O O O Hf O O Hf Hf O O Hf Hf O O O Hf O O Hf O O Hf O O O O O Hf Hf O O Hf O O Hf O O Hf Hf O O O O O O O O O O O Hf O O O Be Gd Be O Gd O Gd O O O O O O O Gd O Gd Gd O", "tags": "0001100000110101011101100110010111110111010011111000110111100100101010101212122222122221221121121121212111221112112121221122122221112112112111221111111111111111111", "positions_angstrom": [[0.76, 0.581, 5.948], [4.452, 4.374, 8.114], [8.65, 3.185, 6.837], [3.929, 3.611, 16.828], [9.986, 5.474, 10.146], [4.683, 7.5, 6.648], [5.706, 1.906, 6.041], [0.191, 9.733, 6.655], [2.17, 0.05, 5.296], [8.631, 1.666, 6.248], [7.218, 6.118, 10.69], [4.271, 3.652, 10.747], [9.533, 9.768, 7.798], [1.835, 6.61, 15.495], [4.379, 6.017, 6.035], [2.088, 2.552, 11.139], [1.183, 1.844, 6.874], [0.01, 2.133, 10.284], [8.704, 5.497, 11.124], [7.109, 5.279, 15.01], [5.341, 3.475, 5.776], [7.146, 9.008, 13.816], [4.624, 4.776, 9.679], [3.704, 10.429, 7.551], [3.813, 7.754, 8.004], [5.675, 10.202, 9.424], [10.263, 6.897, 9.475], [9.352, 4.511, 7.441], [2.787, 3.875, 6.137], [1.73, 6.853, 13.831], [4.206, 8.718, 5.657], [9.876, 2.03, 16.441], [10.304, 9.628, 9.225], [0.819, 4.741, 10.708], [7.392, 4.39, 13.704], [7.375, 1.058, 12.928], [7.197, 1.58, 5.498], [3.595, 5.999, 9.927], [1.145, 3.316, 9.985], [6.16, 5.033, 10.153], [8.646, 0.603, 7.491], [3.821, 1.361, 9.744], [1.56, 3.396, 7.085], [2.054, 3.38, 8.63], [3.451, 7.587, 9.583], [9.31, 6.671, 17.964], [0.35, 8.325, 10.029], [3.744, 2.198, 11.118], [1.954, 8.158, 9.849], [7.62, 7.162, 7.796], [9.89, 1.242, 5.255], [4.726, 0.668, 8.581], [6.386, 10.421, 13.493], [0.212, 6.291, 13.681], [8.622, 8.436, 7.793], [0.798, 1.498, 11.621], [7.344, 7.026, 9.366], [3.924, 1.692, 12.581], [0.782, 1.702, 15.767], [9.582, 4.357, 9.037], [0.354, 4.46, 6.806], [1.361, 0.042, 11.749], [4.675, 0.869, 5.321], [4.265, 4.461, 6.49], [0.301, 2.11, 12.996], [3.661, 10.243, 5.926], [4.425, 8.277, 10.657], [8.454, 5.859, 7.212], [10.392, 8.425, 11.585], [5.608, 1.663, 7.658], [8.392, 6.318, 15.161], [6.298, 7.531, 6.909], [4.399, 5.189, 17.034], [6.546, 1.618, 23.583], [7.675, 9.094, 19.353], [5.108, 1.617, 22.057], [4.478, 9.68, 16.351], [10.364, 5.112, 22.053], [6.22, 10.366, 21.77], [8.991, 5.111, 23.521], [3.695, 6.872, 21.578], [10.358, 1.616, 22.054], [9.766, 3.22, 17.531], [5.106, 8.618, 22.063], [3.693, 10.37, 21.575], [7.694, 10.365, 23.155], [8.953, 3.356, 21.57], [4.026, 7.017, 19.249], [7.696, 6.864, 23.156], [7.697, 3.361, 23.153], [3.889, 10.415, 18.279], [6.335, 6.767, 18.591], [3.735, 8.622, 23.535], [0.886, 7.014, 19.171], [3.229, 6.261, 13.51], [8.946, 6.866, 21.571], [5.965, 10.353, 19.236], [9.278, 10.495, 19.242], [1.294, 8.617, 23.582], [10.423, 5.179, 19.949], [2.444, 6.866, 23.16], [9.409, 3.557, 19.452], [6.229, 3.365, 21.762], [0.797, 10.324, 18.634], [10.018, 8.447, 19.968], [3.682, 2.971, 19.53], [0.98, 3.364, 21.762], [6.552, 5.113, 23.583], [2.497, 10.336, 19.673], [5.065, 1.579, 20.006], [4.042, 7.824, 17.299], [2.445, 3.364, 23.156], [5.207, 2.919, 17.692], [2.449, 5.88, 18.938], [0.973, 6.866, 21.769], [5.053, 8.684, 20.019], [0.971, 10.367, 21.769], [6.238, 4.846, 18.233], [2.441, 10.368, 23.159], [8.987, 8.616, 23.526], [3.795, 3.251, 15.296], [3.925, 6.594, 15.655], [3.736, 1.617, 23.532], [3.702, 3.363, 21.574], [10.237, 6.852, 16.053], [6.221, 6.867, 21.772], [1.3, 5.114, 23.582], [10.358, 8.617, 22.055], [5.113, 5.114, 22.058], [6.908, 6.979, 11.982], [2.39, 8.281, 19.737], [7.789, 4.701, 19.406], [8.943, 10.367, 21.568], [4.827, 4.934, 19.809], [10.007, 1.699, 19.998], [6.547, 8.616, 23.585], [2.304, 1.752, 20.049], [4.4, 8.365, 14.863], [1.294, 1.62, 23.584], [9.962, 8.536, 15.195], [8.169, 7.156, 19.48], [0.878, 7.87, 17.383], [3.74, 5.115, 23.527], [8.987, 1.611, 23.528], [1.099, 9.154, 12.318], [6.946, 1.62, 16.636], [5.25, 9.612, 10.75], [2.812, 10.506, 15.665], [0.809, 9.913, 16.457], [7.009, 4.41, 16.399], [5.008, 7.68, 12.888], [9.336, 0.6, 17.129], [2.707, 3.283, 17.795], [8.698, 2.274, 15.335], [1.833, 8.408, 13.362], [5.732, 6.138, 14.765], [6.204, 10.155, 17.274], [7.556, 1.198, 18.903], [8.592, 2.727, 13.218], [5.643, 0.451, 14.895], [2.611, 1.726, 14.384], [8.783, 7.672, 13.333], [5.392, 9.883, 12.273]]}, "run_times": ["melt and quench of 2 cells with the learned potential PET-MAD, 64 runs (163 atoms): 2,070 to 7,181 s each on 4 vCPUs (AMD EPYC, Intel Xeon).", "r²SCAN relaxation in VASP, 127 runs (163 atoms): 736 to 7,932 s each on 16 vCPUs (AMD EPYC, Intel Xeon).", "HSE06 single point in VASP, 4 runs (163 atoms): 1,262 to 3,246 s each on 16 vCPUs (AMD EPYC)."]}